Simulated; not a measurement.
{"property": "migration barrier of a dopant or an impurity", "host": "MgO", "host_structure": "rock-salt", "guest": "Ti", "defect": "interstitial Ti", "charge": 2, "unpaired_electrons": 2, "choice_of_charge": "A rough first look in r²SCAN tried the charges +4, +3 and +2. This one was taken as the lowest of those over part of the gap. It needn't be the stable one at a given Fermi level.", "definition": "The highest point of the lowest path that was found on which the guest can travel without end in at least one direction, counted from the defect's lowest form (a form is a relaxed local minimum), at a fixed charge and spin. As for diffusion in equilibrium, the path needn't pass through that form, though a guest that starts there has to get out of it first. The guest may take a host atom's site while that atom stays beside it (within 3.3 Å for the lowest form, unless the path has a lower one, and about 4.7 Å on the way, or 0.3 Å more in the larger cell). It leaves out the energy to form the defect, and any trapping at others.", "method": "Plane-wave PAW DFT in our DFT code, on the host's r²SCAN lattice, with the supercell fixed and all atoms free. Forms were relaxed from many starts and joined by climbing-image elastic bands, in r²SCAN at 420 eV, in 128 sites with one mean-value k-point. The search then went on from its low forms and hops in 250 sites with the Γ point. In all it took 85 relaxations and 42 bands in r²SCAN. r²SCAN's barrier is from single points on the deciding structures, at 520 eV with one mean-value k-point. HSE06's adds to each of those the change from r²SCAN to HSE06 in the 128-site cell, where both relaxed the forms and the bands. HSE06 had no search of its own. The number of unpaired electrons was held, and a path on which it changes could be lower. A charged cell has a uniform background, and no correction, which would nearly cancel in a barrier. There is no zero-point, thermal, spin–orbit or added dispersion term.", "known_errors": "Against measured barriers of interstitials, r²SCAN missed 13 in covalent semiconductors, mostly silicon, by 0.11 eV on average (at worst 0.75 too low); 5 of H, Li and He in TiO₂, SnO₂ and In₂O₃ by 0.42 eV on average (at worst 1.15 too low); and 10 loosely measured ones, most in nitrides, by 0.43 eV on average (at worst 1.15 too low). HSE06 did about as well. None was of a halogen or in HfO₂, ZrO₂ or Al₂O₃, and a measured barrier can include trapping or be along a harder direction. The search can miss a lower form or path. A second one, with other random starts and twice the effort, moved 3 of 97 barriers by over 0.1 eV. VASP, on the same structures, came within 0.02 eV of 18 r²SCAN barriers of closed-shell defects in hosts with a gap, on average, and 0.11 at worst.", "doubts": ["Some of these results are doubtful; see the notes after them."], "migration_barrier_eV": {"r2SCAN": 0.84, "HSE06": 0.89}, "r2SCAN_barrier_is_for_travel": "in all three dimensions", "directions": {"about": "These are r²SCAN's as relaxed, and those by extent count from form A. Directions and planes are in the conventional cell, and stand for their equivalents, which together may span more dimensions than one path does. All but the lowest had a lighter search, and so are upper bounds.", "r2SCAN_barriers_by_extent_of_travel_eV": {"in all three dimensions": 0.84}}, "path": {"about": "Structures and energies here are r²SCAN's as relaxed, before the final single points, and energies count from form A. A letter stands for all of a form's copies by symmetry, and a hop may be taken either way. Up to five of the lowest forms are listed, with those on the path. Other atoms than those named may lie well off their sites.", "forms": {"A": {"r2SCAN_energy_eV": 0.0, "is": "Ti 0.4 Å from a site of Mg, with a displaced Mg atom 2.2 Å from it. Nearest to the guest are 3 O at 2.00 to 2.04 Å, 1 Mg at 2.24 Å and 3 O at 2.37 to 2.39 Å."}, "B": {"r2SCAN_energy_eV": 0.74, "is": "Ti between the sites. Nearest to the guest are 2 O at 1.91 Å, 2 Mg at 2.22 Å and 4 O at 2.28 to 2.35 Å."}}, "hops": [{"hop": 1, "between": ["B", "A"], "largest_moves": "Mg by 1.3 Å and Ti by 1.2 Å", "r2SCAN_energies_along_it_eV": [0.74, 0.84, 0.53, 0.21, 0.0], "is_the_highest": true, "its_moments_or_occupations_change_on_the_way": true}], "a_sequence_of_hops_that_repeats": [1, 1], "at_the_highest_saddle": "Nearest to the guest are 3 O at 1.90 to 2.03 Å and 2 Mg at 2.20 to 2.34 Å."}, "r2SCAN_as_relaxed_by_sites_in_the_supercell_eV": {"128": 0.96, "250": 0.84, "128, for the larger cell's form and saddle": 0.95}, "structures": {"about": "The cells are the host's r²SCAN ones. The atoms are those within 4.5 Å of the guest, in Å from it, as r²SCAN relaxed them. The saddle needn't lie beside the lowest form.", "space_group": "Fm-3m (225)", "conventional_cell_ang": [[4.204, 0.0, 0.0], [0.0, 4.204, 0.0], [0.0, 0.0, 4.204]], "supercell_ang": [[0.0, 10.511, 10.511], [10.511, 0.0, 10.511], [10.511, 10.511, 0.0]], "lowest_form": ["Ti 0.00 0.00 0.00", "O -1.98 0.22 0.21", "O 0.21 0.22 -1.98", "O 0.23 -2.02 0.23", "Mg 1.29 1.30 1.29", "O 0.23 0.19 2.35", "O 2.35 0.19 0.23", "O 0.22 2.37 0.22", "Mg -1.93 -1.95 0.22", "Mg 0.22 -1.95 -1.93", "Mg -1.96 0.21 -1.96", "Mg -1.93 2.34 0.21", "Mg 0.21 2.34 -1.93", "Mg -1.93 0.20 2.35", "Mg 2.35 0.20 -1.93", "Mg 0.21 -1.95 2.34", "Mg 2.34 -1.95 0.21", "O -1.88 -1.89 -1.88", "O -1.87 2.31 -1.88", "O -1.87 -1.88 2.31", "O 2.32 -1.88 -1.88", "Mg 2.58 -0.07 2.58", "Mg -0.05 2.59 2.59", "Mg 2.59 2.59 -0.05", "O -1.93 2.33 2.34", "O 2.34 2.33 -1.93", "O 2.34 -1.96 2.34", "Mg -4.03 0.21 0.22", "Mg 0.22 0.21 -4.03", "Mg 0.22 -4.04 0.22", "O 2.35 2.35 2.35", "O -3.99 -1.89 0.22", "O 0.22 -1.89 -3.99", "O -4.00 0.21 -1.89", "O -1.89 0.21 -4.00", "O -1.89 -4.01 0.22", "O 0.22 -4.01 -1.89", "Mg 0.21 0.20 4.47", "Mg 4.47 0.20 0.21", "Mg 0.21 4.47 0.21"], "highest_saddle": ["Ti 0.00 0.00 0.00", "O -1.58 1.02 -0.26", "O 1.02 -1.58 -0.26", "O 0.83 0.83 1.66", "Mg 1.52 1.52 -0.48", "Mg -1.64 -1.64 -0.26", "O -1.20 -1.20 1.69", "O 0.79 0.79 -2.12", "Mg -1.44 0.93 1.93", "Mg 0.93 -1.44 1.93", "O -1.25 -1.25 -2.19", "Mg -1.36 0.89 -2.33", "Mg 0.89 -1.36 -2.33", "O 0.80 3.17 -0.23", "O 3.17 0.80 -0.23", "Mg -1.34 3.03 -0.24", "Mg 3.03 -1.34 -0.24", "Mg -3.51 0.87 -0.24", "Mg 0.87 -3.52 -0.24", "Mg 0.81 3.01 1.86", "Mg 3.01 0.81 1.86", "O -1.29 2.96 1.87", "O 2.96 -1.29 1.87", "O -3.51 -1.30 -0.23", "O -1.30 -3.51 -0.23", "Mg 0.77 3.07 -2.38", "Mg 3.07 0.77 -2.38", "O -1.29 2.97 -2.34", "O 2.97 -1.29 -2.34", "O -3.44 0.84 1.89", "O 0.84 -3.44 1.89", "Mg -3.45 -1.26 1.88", "Mg -1.26 -3.45 1.88", "Mg 0.83 0.83 3.96", "O -1.27 0.83 3.94", "O 0.83 -1.27 3.93", "O -3.43 0.83 -2.35", "O 0.83 -3.43 -2.35", "Mg -1.27 -1.27 3.97", "Mg -3.44 -1.26 -2.35", "Mg -1.26 -3.44 -2.35"]}, "notes_on_the_results": {"doubts": ["In r²SCAN a form with the displaced host atom further from the guest, or the host further rearranged, lies up to 0.2 eV below the lowest compact form. It isn't the zero here, so the barrier may be too low by that much, or the defect may break up before it travels."]}, "warnings_in_any_run_including_those_set_aside": {"cutoff_below_recommended": "The cutoff of 420 eV is below the recommended 500 eV.", "changed_orbitals": "An atom's p, d or f electrons moved to other orbitals or atoms between two SCF runs.", "changed_spin": "The magnetic moment of an atom or the cell changed by 0.4 Bohr magnetons between two SCF runs.", "neb_electronic_states": "The barrier may be based on energies from two different electronic states.", "neb_end_point": "The last end point is at least 0.847 eV higher than another geometry on the same side of the energy maximum, so the barrier from this end point is underestimated."}, "run_times": ["a first look at one charge, with several r²SCAN relaxations side by side, in our DFT code (129 atoms): 794 s on 16 vCPUs (AMD EPYC).", "a stretch of the search, which is many r²SCAN relaxations and elastic bands, in our DFT code, 6 runs (129 to 251 atoms): 4,157 to 7,448 s each on 16 vCPUs (AMD EPYC).", "r²SCAN single point, in our DFT code, 4 runs (129 atoms): 14 to 45 s each on 16 vCPUs (AMD EPYC).", "r²SCAN single point, at the higher cutoff and on the finer mesh, in our DFT code, 2 runs (251 atoms): 141 to 171 s each on 16 vCPUs (AMD EPYC).", "relaxations in r²SCAN and then in HSE06, in our DFT code (129 atoms): 438 s on 16 vCPUs (AMD EPYC).", "elastic bands in r²SCAN and then in HSE06, with their ends' relaxations, in our DFT code (129 atoms): 2,233 s on 16 vCPUs (AMD EPYC).", "HSE06 single point, in our DFT code (129 atoms): 189 s on 16 vCPUs (AMD EPYC)."]}